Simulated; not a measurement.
{"formula": "YMgCo", "space_group": "C2/m", "property": "magnetic ground state among collinear orders", "method": {"name": "r²SCAN", "program": "dft", "known_error": "On metals of V to Ni other than oxides and halides in our tests, it told rightly whether a magnet has a net moment or is an antiferromagnet in 82 of 96, made strong magnets' net moments 14% too large on average, and gave moments to 13 of 22 that have no magnetic order. Its competing phases and elements may have used any of our builds. Put on one zero, their energies agreed within 0.13 meV per atom in nine of ten, but about one magnetic run in fifty ended in another state."}, "notes": ["The moments are spins alone, and a site's is that within a sphere whose radius is about 0.4 of its atom's shortest bond.", "r²SCAN puts the magnetic metals Cr, Fe and Co too low in energy beside many of their compounds, so one that has been made can seem unstable, most of all where that element is among its competing phases.", "Plain r²SCAN's moments in the antiferromagnetic metals that we tested were about right where the measured ones are large, but 1 to 2 μB too high where those are about 2 μB or less. Plain r²SCAN also gives moments, small or large, to many metals that have no magnetic order."], "caution": "Some of these results are doubtful; see the notes after them.", "values": {"magnetic_order": "antiferromagnetic", "kind_of_order_is_decided_in_this_method": true, "net_moment_μB_per_formula_unit": 0.0, "site_moments_μB": {"Co": [1.47, -1.47]}, "list_of_orders": [{"order": "the ground state's order (spins opposed in none of the Co–Co pairs at 2.23 Å, all at 4.68 Å and all at 6.45 Å)", "energy_meV_per_magnetic_atom": -5.3}, {"order": "spins opposed in none of the Co–Co pairs at 2.23 Å, none at 4.68 Å and all at 6.45 Å", "energy_meV_per_magnetic_atom": -0.7}, {"order": "parallel spins", "energy_meV_per_magnetic_atom": 0}, {"order": "spins opposed in none of the Co–Co pairs at 2.23 Å, all at 4.68 Å and none at 6.45 Å", "energy_meV_per_magnetic_atom": 9.9}, {"order": "spins opposed in all of the Co–Co pairs at 2.23 Å, all at 4.68 Å and none at 6.45 Å (0.6 μB on Co)", "energy_meV_per_magnetic_atom": 173}]}, "structure": {"cell": {"a": 13.108, "b": 3.833, "c": 5.314, "beta": 101.63}, "sites": [["Y", "4i", 0.1404, 0, 0.3302], ["Mg", "4i", 0.4194, 0, 0.2071], ["Co", "4i", 0.2351, 0, 0.892]], "relaxed_in": "r²SCAN", "starting_structure": "a calculated one from the Alexandria database"}, "ground_state": {"method": "r²SCAN", "program": "dft", "energy_above_hull_meV_per_atom": 70}, "notes_on_the_results": {"notes": ["By their coarse meshes of k-points, the list's energies can be several meV off.", "Another structure of this formula, one from Alexandria in space group Cmcm, lies 55 meV per atom below the crystal.", "Spins are parallel out to 3.83 Å, and opposed in all of the Co–Co pairs at 4.67 Å and in all at 5.31 Å.", "This is the lowest state found from 14 collinear starts. The list's distances and energies, per Co, are from rougher runs with fewer k-points, on the structure relaxed from parallel spins. With the two compared states relaxed and with the full k-points, this state lies 6.8 meV per Co below parallel spins. The list leaves out further states, from +61 up."]}}